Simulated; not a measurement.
{"material": "amorphous SiO₂/largely crystalline HfO₂ with an oxide layer of 75% Tc and 25% Be", "family": "dipole layers between amorphous silica and largely crystalline hafnia", "design": {"dopant": "Be", "codopant": "Tc", "share": 75}, "added_cations_1e14_per_cm2": {"Be": 1.81, "Tc": 5.44}, "method": "Learned potentials made this structure. NEP89 quenched the two films, and PET-MAD relaxed them, and then, with every mass set to 25 u, melted the middle of the stack at 5000 K, held it at 3200 K for 4.5 ps, cooled it to 1400 K in 9 ps and then to 100 K, and relaxed it. r²SCAN at 500 eV (PAW, Γ point, dipole correction) then relaxed it for up to 12 steps, towards 0.12 eV/Å. Atoms tagged 0 stayed where the potentials put them, and those tagged 2 moved as one body. The undoped stacks' and crystalline oxides' values were calculated beforehand in the DFT code, with the same PAW files. A threshold shift is the vacuum step of a blank, which is the same stack with a layer of HfO₂, less this stack's. In trials with Tc alone, no chain of bonds joined the silica to the hafnia in 8 of 11 cells. The shift of such a cell is that of two separate faces with the oxide between them, and not of a bonded gate stack.", "check_against_measurements": "This method missed its check: for six elements, differences between mean shifts were 0.32 V off, where 0.25 was allowed and predicting no change gives 0.44. That supports a large change's direction, and not its size. The other quantities are unchecked. No measured shift was compared for Be. No measured shift was compared for Tc.", "limits": "There is no silicon channel, gate metal or fixed charge, and the layer was put at the interface by hand. The potentials have no explicit long-range electrostatics. PET-MAD's energies favour large dipoles more than r²SCAN's do, so it probably exaggerates differences between layers. The slab's free faces can set its gap. The melt's height is fixed by an assumed volume for each oxide, which the added thickness mostly repeats.", "note": "This is one small glass. Its step scatters from glass to glass by 0.6 to 1.2 V, depending on the layer, so only the mean of many is a prediction. A state's shares are as the DFT code divides it among the atoms, and another division would give other shares.", "zero_of_the_shifts": "The blank only adds HfO₂ to HfO₂, which should shift nothing, yet its vacuum step lies 0.26 ± 0.05 V from that of the stack with no layer, for an unknown cause. So the zero of these shifts is unsure by about that much, and those from the blank were mostly more negative than the measured ones.", "r2SCAN": {"vacuum_step_hafnia_less_silica_eV": -1.539, "slab_gap_eV": 0.608, "highest_filled_state_shares": {"O": 0.95, "Si": 0.01, "Hf": 0.04, "Tc": 0.0, "Be": 0.0}, "lowest_empty_state_shares": {"O": 0.46, "Si": 0.0, "Hf": 0.03, "Tc": 0.5, "Be": 0.0}, "threshold_shift_V": 0.272, "largest_force_left_eV_per_angstrom": 0.072, "dopants": {"Be": {"effective_coordination_number": 3.32, "oxygen_bond_angstrom": 1.577, "share_of_its_oxygens_on_Si": 0.33, "share_of_its_oxygens_on_Hf": 0.33}, "Tc": {"effective_coordination_number": 4.08, "oxygen_bond_angstrom": 1.739, "share_of_its_oxygens_on_Si": 0.08, "share_of_its_oxygens_on_Hf": 0.42}}, "Si_O_Si_bridges": 43, "oxygens_on_one_Si": 10, "O_O_bonds": 0}, "structure_from_the_learned_potentials": {"cell_angstrom": [10.5, 10.5, 31.0], "elements": "O O Si O O O O O O Si Si O Si Si Si O O O Si O O O Si O O O Si Si O O Si O O O Si O Si O O Si O O O O O Si O Si O Si Si O O Si Si Si O O O O O Si O O O O Si Si O O O O Hf O O Hf Hf O O Hf O O O Hf O O O O O O O O O Hf O O O Hf Hf O O Hf O Hf O O Hf O Hf O Hf O O O Hf O Hf Hf O O O O O Hf Hf O Hf Hf Hf Hf O O O O O O Hf O O O O Hf O O Tc O O O O O Tc O Be O Tc O O O Be O O Tc O O O O O O O Tc Tc O O O O", "tags": "0111101110000010111110111110000101101110001000100110001101101110110101012112212111112221121122221122211112222121211112222211211211111122112222221111111111111111111111111111111", "positions_angstrom": [[4.499, 5.243, 7.993], [2.1, 2.689, 9.517], [4.498, 1.319, 12.605], [5.848, 5.557, 12.839], [1.343, 8.239, 10.991], [5.368, 9.921, 7.823], [5.473, 6.38, 10.258], [10.295, 1.449, 11.961], [10.202, 6.384, 10.35], [0.792, 3.009, 8.644], [7.914, 2.068, 6.369], [8.447, 5.785, 8.502], [2.76, 0.124, 5.629], [0.438, 2.083, 5.859], [8.661, 6.458, 9.908], [2.792, 8.955, 5.215], [3.372, 7.698, 19.755], [8.203, 8.038, 9.898], [9.747, 4.675, 19.528], [7.794, 5.713, 11.063], [9.483, 8.262, 12.138], [0.823, 3.657, 5.474], [2.872, 8.045, 10.497], [6.098, 1.054, 9.82], [7.751, 10.273, 11.371], [9.894, 4.0, 12.149], [2.913, 3.159, 10.817], [3.788, 9.513, 8.016], [1.086, 4.467, 7.925], [6.609, 2.054, 5.364], [2.963, 7.455, 6.046], [2.976, 6.604, 9.753], [4.731, 3.863, 5.739], [8.038, 2.418, 11.004], [4.234, 5.605, 9.551], [4.02, 1.155, 5.21], [0.768, 4.53, 12.828], [8.294, 5.238, 19.938], [3.726, 7.942, 11.884], [8.201, 5.135, 7.045], [9.337, 1.757, 5.616], [6.716, 5.608, 6.476], [8.413, 0.737, 13.823], [8.079, 3.522, 7.073], [2.84, 0.066, 7.248], [6.01, 0.874, 8.238], [6.8, 7.91, 12.079], [5.057, 2.26, 5.896], [9.622, 5.495, 6.275], [9.614, 2.685, 11.214], [6.999, 1.217, 11.168], [3.342, 8.028, 7.523], [1.396, 0.926, 5.168], [5.08, 5.308, 6.464], [0.209, 7.275, 11.617], [6.417, 6.405, 11.567], [7.493, 1.018, 7.56], [1.993, 3.869, 11.962], [3.62, 1.817, 11.337], [1.676, 6.366, 6.063], [4.031, 4.233, 10.36], [3.658, 9.055, 13.059], [10.067, 3.004, 9.671], [4.261, 6.503, 5.666], [3.403, 9.312, 9.605], [0.735, 6.18, 12.729], [0.707, 5.04, 6.412], [8.068, 8.702, 11.395], [0.707, 1.94, 7.441], [0.99, 3.917, 14.36], [5.08, 1.998, 7.509], [6.038, 1.75, 12.356], [9.008, 4.844, 24.292], [5.444, 10.485, 22.243], [2.185, 10.254, 22.191], [3.756, 2.257, 25.398], [7.256, 2.258, 25.4], [6.022, 6.484, 15.552], [5.505, 6.206, 25.773], [2.58, 6.332, 18.507], [2.188, 7.577, 21.896], [6.527, 0.926, 19.65], [5.865, 7.35, 21.198], [6.973, 1.234, 21.726], [0.252, 8.981, 24.016], [9.009, 3.402, 25.822], [3.756, 8.98, 24.014], [0.573, 5.722, 19.89], [1.499, 8.188, 15.123], [3.76, 6.258, 23.814], [0.287, 8.237, 20.334], [2.071, 4.36, 18.34], [7.25, 8.979, 24.015], [9.0, 10.093, 24.3], [7.254, 6.26, 23.814], [9.001, 0.958, 25.772], [1.853, 5.017, 22.13], [0.9, 4.211, 16.679], [5.504, 10.096, 24.303], [7.26, 3.73, 24.006], [2.005, 3.399, 25.816], [0.419, 6.566, 21.795], [0.467, 0.566, 14.356], [1.946, 1.936, 14.663], [3.517, 2.532, 19.6], [0.256, 6.26, 23.813], [5.508, 4.846, 24.291], [5.504, 0.961, 25.779], [0.253, 7.503, 25.403], [8.557, 10.199, 22.062], [3.754, 7.504, 25.402], [10.496, 0.141, 20.6], [9.0, 8.648, 25.827], [3.602, 0.107, 20.019], [2.086, 3.907, 20.399], [9.174, 5.258, 22.291], [3.678, 1.121, 21.717], [0.254, 2.257, 25.396], [2.004, 6.204, 25.769], [3.758, 3.728, 24.004], [2.004, 0.958, 25.77], [0.252, 1.009, 23.813], [0.888, 1.657, 18.389], [2.61, 0.708, 17.715], [7.25, 7.504, 25.404], [5.576, 5.065, 22.179], [10.477, 1.789, 21.757], [2.004, 10.091, 24.298], [7.314, 6.005, 21.623], [4.091, 6.569, 21.563], [2.376, 0.191, 15.829], [6.008, 3.454, 18.609], [3.75, 7.144, 17.012], [5.984, 3.795, 15.124], [3.762, 1.009, 23.815], [2.004, 8.647, 25.825], [2.194, 9.189, 20.392], [4.671, 1.209, 17.736], [7.251, 1.01, 23.816], [0.256, 3.729, 24.002], [5.501, 8.651, 25.832], [2.008, 4.843, 24.291], [9.004, 6.206, 25.771], [5.507, 3.404, 25.817], [7.468, 0.203, 15.226], [8.625, 2.333, 21.901], [2.256, 2.682, 16.442], [3.567, 5.295, 20.066], [3.728, 1.95, 13.868], [7.791, 1.227, 16.583], [6.554, 5.259, 14.537], [1.505, 6.16, 16.685], [1.499, 9.881, 14.678], [9.796, 10.297, 17.354], [9.249, 9.178, 20.692], [1.981, 2.356, 21.722], [1.893, 9.548, 18.393], [5.361, 2.376, 21.204], [9.918, 0.823, 13.285], [7.87, 9.112, 15.581], [8.743, 1.933, 18.872], [5.264, 2.084, 19.158], [2.994, 5.783, 14.547], [4.022, 8.24, 14.483], [8.903, 7.685, 21.695], [8.237, 5.243, 14.527], [4.674, 10.207, 12.616], [2.248, 9.71, 13.333], [9.873, 4.426, 17.94], [9.782, 1.455, 17.629], [2.871, 7.184, 15.448], [10.07, 2.48, 16.207], [0.005, 3.398, 20.352], [8.225, 9.183, 19.404], [5.812, 0.275, 14.952]]}, "structure_after_r2SCAN": {"cell_angstrom": [10.5, 10.5, 31.0], "elements": "O O Si O O O O O O Si Si O Si Si Si O O O Si O O O Si O O O Si Si O O Si O O O Si O Si O O Si O O O O O Si O Si O Si Si O O Si Si Si O O O O O Si O O O O Si Si O O O O Hf O O Hf Hf O O Hf O O O Hf O O O O O O O O O Hf O O O Hf Hf O O Hf O Hf O O Hf O Hf O Hf O O O Hf O Hf Hf O O O O O Hf Hf O Hf Hf Hf Hf O O O O O O Hf O O O O Hf O O Tc O O O O O Tc O Be O Tc O O O Be O O Tc O O O O O O O Tc Tc O O O O", "tags": "0111101110000010111110111110000101101110001000100110001101101110110101012112212111112221121122221122211112222121211112222211211211111122112222221111111111111111111111111111111", "positions_angstrom": [[4.499, 5.243, 7.993], [2.074, 2.673, 9.552], [4.566, 1.429, 12.634], [5.912, 5.528, 12.844], [1.383, 8.292, 11.012], [5.368, 9.921, 7.823], [5.508, 6.347, 10.27], [10.357, 1.482, 11.869], [10.23, 6.47, 10.295], [0.792, 3.009, 8.644], [7.914, 2.068, 6.369], [8.447, 5.785, 8.502], [2.76, 0.124, 5.629], [0.438, 2.083, 5.859], [8.679, 6.495, 9.883], [2.792, 8.955, 5.215], [3.263, 8.165, 19.771], [8.18, 8.065, 9.889], [9.666, 5.097, 19.416], [7.855, 5.734, 11.064], [9.49, 8.304, 12.108], [0.823, 3.657, 5.474], [2.905, 8.089, 10.508], [6.101, 1.059, 9.822], [7.734, 10.295, 11.411], [9.907, 4.019, 12.145], [2.904, 3.17, 10.829], [3.788, 9.513, 8.016], [1.086, 4.467, 7.925], [6.609, 2.054, 5.364], [2.963, 7.455, 6.046], [3.018, 6.64, 9.787], [4.731, 3.863, 5.739], [8.069, 2.428, 10.961], [4.25, 5.611, 9.553], [4.02, 1.155, 5.21], [0.77, 4.596, 12.804], [8.23, 5.694, 19.838], [3.787, 8.046, 11.878], [8.201, 5.135, 7.045], [9.337, 1.757, 5.616], [6.716, 5.608, 6.476], [8.526, 0.941, 13.807], [8.079, 3.522, 7.073], [2.84, 0.066, 7.248], [6.01, 0.874, 8.238], [6.819, 7.901, 12.085], [5.057, 2.26, 5.896], [9.622, 5.495, 6.275], [9.636, 2.721, 11.174], [7.016, 1.249, 11.154], [3.342, 8.028, 7.523], [1.396, 0.926, 5.168], [5.08, 5.308, 6.464], [0.221, 7.337, 11.581], [6.465, 6.392, 11.564], [7.493, 1.018, 7.56], [2.007, 3.886, 11.998], [3.621, 1.851, 11.388], [1.676, 6.366, 6.063], [4.008, 4.242, 10.354], [3.751, 9.173, 13.034], [10.052, 3.08, 9.64], [4.261, 6.503, 5.666], [3.413, 9.345, 9.602], [0.734, 6.234, 12.684], [0.707, 5.04, 6.412], [8.06, 8.724, 11.389], [0.707, 1.94, 7.441], [1.012, 4.085, 14.366], [5.08, 1.998, 7.509], [6.09, 1.867, 12.333], [8.881, 5.335, 24.216], [5.324, 10.956, 22.147], [2.104, 10.738, 22.112], [3.629, 2.748, 25.321], [7.129, 2.749, 25.323], [5.991, 6.203, 15.635], [5.378, 6.697, 25.696], [2.45, 6.787, 18.478], [1.973, 8.061, 21.85], [6.494, 1.446, 19.591], [5.775, 7.823, 21.149], [6.867, 1.716, 21.661], [0.125, 9.472, 23.94], [8.882, 3.893, 25.745], [3.629, 9.471, 23.937], [0.488, 6.159, 19.788], [1.582, 8.419, 15.032], [3.633, 6.749, 23.738], [0.078, 8.621, 20.169], [2.038, 4.772, 18.305], [7.123, 9.47, 23.938], [8.874, 10.584, 24.223], [7.127, 6.751, 23.738], [8.874, 1.449, 25.695], [1.698, 5.486, 22.064], [0.91, 4.498, 16.646], [5.377, 10.587, 24.226], [7.133, 4.221, 23.929], [1.878, 3.89, 25.739], [0.277, 6.961, 21.715], [0.595, 0.805, 14.325], [2.06, 2.172, 14.692], [3.515, 3.041, 19.638], [0.129, 6.752, 23.736], [5.382, 5.337, 24.214], [5.378, 1.452, 25.702], [0.126, 7.994, 25.326], [8.404, 10.626, 21.976], [3.627, 7.995, 25.326], [10.421, 0.49, 20.61], [8.873, 9.139, 25.75], [3.368, 0.588, 19.865], [2.001, 4.366, 20.341], [9.043, 5.709, 22.208], [3.587, 1.58, 21.603], [0.127, 2.748, 25.32], [1.877, 6.695, 25.692], [3.631, 4.219, 23.928], [1.877, 1.448, 25.693], [0.125, 1.5, 23.736], [0.915, 1.928, 18.462], [2.591, 0.972, 17.736], [7.124, 7.995, 25.327], [5.434, 5.532, 22.094], [10.424, 2.228, 21.667], [1.877, 10.582, 24.221], [7.168, 6.42, 21.529], [3.977, 7.075, 21.512], [2.461, 0.424, 15.839], [5.952, 3.944, 18.554], [3.739, 7.42, 17.018], [6.306, 3.58, 14.953], [3.635, 1.5, 23.738], [1.877, 9.138, 25.748], [1.993, 9.617, 20.353], [4.629, 1.698, 17.679], [7.124, 1.501, 23.739], [0.129, 4.22, 23.926], [5.374, 9.142, 25.755], [1.881, 5.334, 24.214], [8.878, 6.697, 25.694], [5.38, 3.895, 25.741], [7.635, 0.382, 15.231], [8.573, 2.73, 21.86], [2.275, 2.94, 16.487], [3.445, 5.78, 20.051], [3.85, 2.103, 13.907], [7.902, 1.457, 16.574], [6.664, 5.157, 14.503], [1.451, 6.485, 16.639], [1.626, 10.125, 14.655], [9.864, 10.528, 17.443], [9.102, 9.563, 20.679], [1.907, 2.833, 21.678], [1.792, 9.775, 18.318], [5.307, 2.868, 21.18], [10.036, 0.979, 13.249], [8.16, 9.338, 15.62], [8.777, 2.228, 18.9], [5.202, 2.566, 19.089], [2.962, 5.94, 14.571], [4.107, 8.34, 14.449], [8.716, 8.116, 21.678], [8.333, 5.37, 14.482], [4.79, 10.317, 12.655], [2.359, 9.866, 13.316], [9.842, 4.782, 17.853], [9.797, 1.694, 17.664], [2.9, 7.375, 15.43], [10.158, 2.697, 16.25], [-0.08, 3.84, 20.28], [8.058, 9.652, 19.402], [5.982, 0.335, 14.97]]}, "run_times": ["melt and quench of 2 cells with the learned potential PET-MAD, 64 runs (175 atoms): 2,237 to 7,540 s each on 4 vCPUs (AMD EPYC, Intel Xeon).", "r²SCAN relaxation, 126 runs (175 atoms): 213 to 1,659 s each on 16 vCPUs (AMD EPYC, Intel Xeon).", "HSE06 single point, 3 runs (175 atoms): 982 to 1,616 s each on 16 vCPUs (AMD EPYC, Intel Xeon)."]}